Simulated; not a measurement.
{"formula": "Ti4BiN", "space_group": "Cmcm", "property": "electric field gradients and quadrupole couplings", "method": {"name": "r²SCAN", "program": "dft", "known_error": "In our tests on 74 crystals, none a known magnet or with a U, 83 quadrupole couplings lay typically 10% from the measured ones, but small ones can be far off, and in four salts with nearly degenerate d orbitals Fe's Mössbauer splittings were mostly 1.6 to 3 times too large."}, "notes": ["The gradients are for atoms at rest. Vzz is the tensor's principal value of largest size. A coupling is the size of eQVzz/h, for the isotope's tabulated quadrupole moment Q (Stone, IAEA, INDC(NDS)-0833, 2021, and for Bi arXiv:2503.19488). A site's number counts its element's sites in the structure's order. The gradients are calculated with harder PAW data than usual, which can change the gradients at elements other than Bi by about a tenth.", "Spin–orbit coupling is left out, which can move the gradients at and beside Bi. In our tests it moved some heavy elements' by next to nothing, and Bi's in Bi₂Se₃ by over half.", "The gradients are those of the magnetic state, whose order, uneven filling of the orbitals or slight distortion can give a site a gradient or an asymmetry that the structure's symmetry forbids. Where it makes a site's atoms differ, the largest is given. An NQR line leaves out the hyperfine field of that order, which would split it.", "The remaining notes are on the crystal's structure and ground state.", "r²SCAN can give a metal moments that are too large, or that the real one lacks, and can choose the wrong order."], "caution": "Some of these results are doubtful; see the notes after them.", "values": {"sites": {"Ti1": {"Vzz_1e21_V_per_m2": -7.95, "asymmetry": 0.53, "isotope": "49Ti", "quadrupole_coupling_size_MHz": 47.5, "highest_NQR_line_MHz": 9.87}, "Ti2": {"Vzz_1e21_V_per_m2": 2.84, "asymmetry": 0.46, "isotope": "49Ti", "quadrupole_coupling_size_MHz": 17.0, "highest_NQR_line_MHz": 3.56}, "Ti3": {"Vzz_1e21_V_per_m2": -4.66, "asymmetry": 0.59, "isotope": "49Ti", "quadrupole_coupling_size_MHz": 27.8, "highest_NQR_line_MHz": 5.74}, "Bi": {"Vzz_1e21_V_per_m2": -15.5, "asymmetry": 0.42, "Vzz_axis": "along a", "isotope": "209Bi", "quadrupole_coupling_size_MHz": 158, "highest_NQR_line_MHz": 26.0}, "N": {"Vzz_1e21_V_per_m2": -1.63, "asymmetry": 0.05, "isotope": "14N", "quadrupole_coupling_size_MHz": 0.806, "highest_NQR_line_MHz": 0.615}}}, "structure": {"cell": {"a": 4.055, "b": 16.241, "c": 6.06}, "sites": [["Ti", "4c", 0, 0.0043, 0.25], ["Ti", "4c", 0, 0.1901, 0.25], ["Ti", "8f", 0, 0.4125, 0.507], ["Bi", "4c", 0, 0.8171, 0.25], ["N", "4c", 0, 0.4983, 0.25]], "relaxed_in": "r²SCAN", "starting_structure": "a calculated one from the Alexandria database"}, "ground_state": {"method": "r²SCAN", "program": "dft", "energy_above_hull_meV_per_atom": 96, "magnetic_order": "antiferromagnetic"}, "notes_on_the_results": {"notes": ["By Löwdin's projections, Bi's p orbital along the axis of Vzz holds 1.35 electrons, and the two across it 1.30 each on average. These counts move charge from anions to cations, so they compare only between sites with like neighbours, and to about 0.03 electron. In our tests an imbalance of under 0.2 electron followed the gradient poorly.", "At Ti1, Ti2, Ti3 and N, a coarser mesh of k-points may change the gradient by up to a quarter, or by 0.04 × 10²¹ V/m² where it is small.", "The remaining notes are on the crystal's structure and ground state.", "Against the structure on which the magnetic orders were first compared, the lowest one's relaxation strains the crystal by up to 2.7% and shifts atoms by up to 0.09 Å."]}, "run_times": {"this_property": ["r²SCAN single point with electric field gradients, 2 runs (12 atoms, spin-polarised, 800 eV cutoff): 2.9 min (450 k-points) and 5.3 min (960 k-points) on 16 vCPUs.", "r²SCAN single point (12 atoms, 450 k-points, spin-polarised): 74 s on 16 vCPUs (AMD EPYC).", "Together these used 2.5 vCPU-hours."]}}